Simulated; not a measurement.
{"formula": "CuSO4", "space_group": "P2_1/m", "property": "band gap and magnetic moments under pressure", "method": {"name": "r²SCAN+rVV10, from cells of slightly less and more volume with the shape and atoms relaxed, at 0 K", "program": "dft", "known_error": "In our tests of r²SCAN on nine mostly stiff crystals without moments, the gap's dE/d ln V was on average 1.0 eV from the measured one and its dE/dP 7 meV per GPa, though a soft crystal's error per GPa can be many times that, and those tests say nothing of a magnet's slopes."}, "notes": ["Its molecules, chains or layers are only weakly bound to one another, so the modulus, and any slope per GPa, is rough.", "The remaining notes are on the crystal's structure and ground state.", "Without a U, the gap in r²SCAN+rVV10 of a compound with moments on an open d shell can be several times too narrow.", "r²SCAN+rVV10 can choose the wrong magnetic order, or give one to a crystal that really has none."], "structure": {"cell": {"a": 4.704, "b": 6.708, "c": 4.658, "beta": 86.74}, "sites": [["Cu", "2a", 0, 0, 0], ["S", "2e", 0.3633, 0.25, 0.1871], ["O", "2e", 0.225, 0.25, 0.8918], ["O", "2e", 0.6716, 0.25, 0.1614], ["O", "4f", 0.2462, 0.0636, 0.3181]], "relaxed_in": "r²SCAN+rVV10", "starting_structure": "a calculated one from the Open Quantum Materials Database"}, "values": {"gap_slope_with_pressure_meV_per_GPa": -67.1, "gap_slope_with_log_volume_eV": 1.71, "least_direct_gap_slope_with_log_volume_eV": 1.87, "log_moment_slope_with_log_volume": -0.05, "hydrostatic_bulk_modulus_GPa": 25.5}, "ground_state": {"method": "r²SCAN+rVV10", "program": "dft", "energy_above_hull_meV_per_atom": 103, "band_gap_eV": 1.45, "magnetic_order": "antiferromagnetic"}, "notes_on_the_results": {"notes": ["With 2% less and more volume (steps of 0.02 in ln V), and the shape and atoms relaxed, in the same magnetic order, the pressure changes by +0.56 and −0.46 GPa, which is a bulk modulus of 25.5 GPa. Each 1% of volume changes a by 0.18%, b by 0.24% and c by 0.57%, and the angles too.", "The r²SCAN+rVV10 gap changes by −35 meV when squeezed and by +34 meV when stretched, so dE/d ln V is 1.71 eV and dE/dP is −67.1 meV per GPa.", "The least direct gap changes by −38 meV when squeezed and by +37 meV when stretched, so its dE/d ln V is 1.87 eV and its dE/dP is −73.6 meV per GPa.", "The integral of the spin density's size, which is 0.16 μB per atom, changes by +0.09% when squeezed and by −0.11% when stretched, so d ln m/d ln V is −0.05.", "The remaining notes are on the crystal's structure and ground state.", "The crystal lies 103 meV per atom above another structure of this formula, a measured one (COD 9009830) in space group Pnma."]}, "run_times": {"this_property": ["r²SCAN+rVV10 relaxation in a fixed cell, 9 runs (24 atoms, 140 k-points, spin-polarised): from 18 s (2 steps) to 38 s (5 steps) on 16 vCPUs (AMD EPYC), summing to 4.5 min.", "r²SCAN+rVV10 single point with band energies, 3 runs (24 atoms, 140 k-points, spin-polarised): from 21 s (bands at 65 k-points) to 22 s (bands at 58 k-points) on 16 vCPUs (AMD EPYC), summing to 65 s.", "Together these used 89 vCPU-minutes."]}}